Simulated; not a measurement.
{"formula": "FeBe12", "space_group": "I4/mmm", "property": "electric field gradients and quadrupole couplings", "method": {"name": "r²SCAN", "program": "dft", "known_error": "In our tests on 74 crystals, none a known magnet or with a U, 83 quadrupole couplings lay typically 10% from the measured ones, but small ones can be far off, and in four salts with nearly degenerate d orbitals Fe's Mössbauer splittings were mostly 1.6 to 3 times too large."}, "notes": ["The gradients are for atoms at rest. Vzz is the tensor's principal value of largest size. A coupling is the size of eQVzz/h, for the isotope's tabulated quadrupole moment Q (Stone, IAEA, INDC(NDS)-0833, 2021). A site's number counts its element's sites in the structure's order.", "The remaining notes are on the crystal's structure and ground state.", "r²SCAN puts the magnetic metals Cr, Fe and Co too low in energy beside many of their compounds, so one that has been made can seem unstable, most of all where that element is among its competing phases.", "A non-collinear magnetic order, of which none was calculated, may be lower.", "r²SCAN can give a metal moments that are too large, or that the real one lacks, and can choose the wrong order."], "caution": "Some of these results are doubtful; see the notes after them.", "structure": {"cell": {"a": 7.181, "c": 4.101}, "sites": [["Fe", "2a", 0, 0, 0], ["Be", "8f", 0.25, 0.25, 0.25], ["Be", "8i", 0.3457, 0, 0], ["Be", "8j", 0.2877, 0.5, 0]], "relaxed_in": "r²SCAN", "starting_structure": "a calculated one from the Materials Project"}, "values": {"sites": {"Fe": {"Vzz_1e21_V_per_m2": -2.51, "asymmetry": 0.0}, "Be1": {"Vzz_1e21_V_per_m2": 0.22, "asymmetry": 0.89, "isotope": "9Be", "quadrupole_coupling_size_MHz": 0.277, "highest_NQR_line_MHz": 0.156}, "Be2": {"Vzz_1e21_V_per_m2": 0.15, "asymmetry": 0.94, "Vzz_axis": "along c", "isotope": "9Be", "quadrupole_coupling_size_MHz": 0.188, "highest_NQR_line_MHz": 0.107}, "Be3": {"Vzz_1e21_V_per_m2": 0.25, "asymmetry": 0.61, "Vzz_axis": "at right angles to c", "isotope": "9Be", "quadrupole_coupling_size_MHz": 0.318, "highest_NQR_line_MHz": 0.169}}}, "ground_state": {"method": "r²SCAN", "program": "dft", "energy_above_hull_meV_per_atom": 45, "magnetic_order": "antiferromagnetic"}, "notes_on_the_results": {"notes": ["At Fe, a coarser mesh of k-points may change the gradient by up to a quarter, or by 0.04 × 10²¹ V/m² where it is small.", "The gradients are those of the magnetic state, whose order, uneven filling of the orbitals or slight distortion can give a site a gradient or an asymmetry that the structure's symmetry forbids. Where it makes a site's atoms differ, the largest is given. Vzz runs from +0.18 to +0.22 at Be1. An NQR line leaves out the hyperfine field of that order, which would split it.", "Where the asymmetry is near 1, Vzz's sign and axis say little."]}, "run_times": {"this_property": ["r²SCAN single point with electric field gradients, 2 runs (52 atoms, spin-polarised): 21 s (5×5×5 k-mesh) and 23 s (256 k-points) on 16 vCPUs (AMD EPYC)."]}}